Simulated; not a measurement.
{"material": "amorphous Al₆₉Hf₃₁ oxynitride with 6% N", "family": "amorphous high-κ oxides", "design": {"base": "Al", "second": "Hf", "second_percent": 31, "third": null, "third_percent": 0, "fourth": null, "fourth_percent": 0, "nitrogen": 6}, "nominal_atomic_percent": {"Al": 26.47, "Hf": 11.89, "N": 3.7, "O": 57.94}, "method": "One cell of this glass, which learned potentials quenched from the melt and DFT then relaxed. One cell's values scatter about the glass's. Springs kept the hot anions from pairing. So fast a quench leaves more disorder than a real glass has, and the composition may really crystallise or unmix. VASP then calculated the cells in r²SCAN+rVV10 at one k-point, without spin. A cell counts as relaxed if no force is over 0.15 eV/Å. A learned potential proposes how the ions follow a strain or a field, and directions in which it slides are pinned. That can leave one cell's modulus a fifth too high. The moduli are Voigt's averages, an upper bound. Neighbours are counted within 1.32 times the cation's usual distance to its three nearest anions, and their means are over the cations. The mean bond length averages each kind of bond's median. The formation energy is from the elements' crystals and molecules, whose runs had their own cutoff and k-meshes, with no correction. The electrons' responses are plain r²SCAN's. The spectrum is of independent electrons on a finer mesh, with the empty bands raised by HSE06's shift. Tauc's line is fitted where α is 30,000 to 200,000 per cm, and no gap is given where it ends well below the cells' lowest transitions. The index is at 633 nm, from ε∞ in a finite field, with that spectrum's dispersion.", "check_against_measurements": {"summary": "Against measurements on dense films and bulk glasses of oxides and oxynitrides, this method's mean error, and its root-mean-square error in a change, were: density 1% low and 5% (45 cases); Young's modulus 18% low and 21% (29 cases); index 1% high and 3% (34 cases); dielectric constant κ 3% low and 37% (76 cases); Tauc gap 13% low and 23% (31 cases, and 1 with no value). Over amorphous materials of all sorts, they were 1% high and 2% for 50 bond lengths, and 1% high and 13% for 53 coordination numbers. No formation energy or thermal conductivity was compared.", "properties": {"density": {"bar": "met", "least_change_taken_as_resolved": "12%"}, "Young's modulus": {"bar": "missed, with an error in a change of 21% (23% among films), against a bar of 11% and 64% for predicting no change", "least_change_taken_as_resolved": "26%"}, "refractive index": {"bar": "missed, with an error in a change of 4.1% among films, against a bar of 3.5% and 19% for predicting no change", "least_change_taken_as_resolved": "7%"}, "dielectric constant κ": {"bar": "missed, with an error in a change of 37% (45% among films), against a bar of 15% and 90% for predicting no change", "least_change_taken_as_resolved": "57%"}, "Tauc gap": {"bar": "missed, with an error in a change of 23%, against a bar of 9% and 39% for predicting no change", "least_change_taken_as_resolved": "26%"}, "mean bond length": {"bar": "missed, with an error in a change of 2.7% among films, against a bar of 2% and 22% for predicting no change", "least_change_taken_as_resolved": "4%"}, "mean coordination number": {"bar": "missed, with an error in a change of 13% (15% among films), against a bar of 10% and 69% for predicting no change", "least_change_taken_as_resolved": "17%"}}}, "atoms_in_the_cell": {"Al": 27, "Hf": 12, "N": 3, "O": 60}, "density_g_per_cm3": 5.631, "youngs_modulus_gpa": 159.692, "mean_coordination": 5.077, "mean_bond_length_angstrom": 1.924, "formation_energy_ev_per_atom": -3.269, "static_dielectric_constant": 12.19, "refractive_index": 1.865, "tauc_gap_ev": 4.706, "bulk_modulus_gpa": 121.277, "shear_modulus_gpa": 62.354, "electronic_dielectric_constant": 3.398, "hse06_gap_between_levels_at_gamma_ev": 4.593, "failures": [], "structure_from_the_learned_potential": {"cubic_cell_side_angstrom": 10.466, "positions_angstrom": {"Al": [[1.125, 5.991, 4.556], [2.024, 3.754, 0.927], [5.138, 7.26, 7.629], [8.789, 9.418, 7.61], [2.85, 6.375, 9.733], [4.672, 10.077, 8.887], [6.568, 5.853, 3.878], [3.066, 10.179, 6.314], [6.184, 0.501, 0.886], [9.767, 3.816, 9.705], [6.368, 8.888, 5.552], [7.731, 10.179, 3.326], [8.054, 6.715, 8.799], [6.872, 3.615, 0.041], [0.121, 6.395, 7.874], [0.585, 8.558, 5.999], [8.792, 7.419, 4.135], [2.013, 10.152, 3.511], [1.537, 7.609, 1.514], [9.839, 0.548, 9.593], [5.115, 2.688, 2.339], [1.906, 9.104, 8.973], [4.771, 0.368, 3.846], [5.807, 7.945, 10.44], [10.069, 3.655, 6.666], [9.871, 0.83, 5.09], [3.72, 9.853, 1.315]], "Hf": [[2.582, 1.442, 8.883], [9.006, 8.726, 0.927], [4.57, 5.366, 1.535], [1.517, 2.64, 4.0], [9.584, 4.944, 1.987], [2.694, 5.003, 7.026], [6.898, 1.227, 7.934], [3.714, 7.568, 4.265], [6.552, 4.307, 7.13], [7.425, 2.987, 4.379], [9.8, 1.484, 2.036], [4.242, 2.243, 6.002]], "N": [[3.315, 10.378, 10.076], [0.487, 0.671, 3.633], [8.296, 1.142, 4.227]], "O": [[1.127, 2.537, 1.986], [6.351, 2.292, 1.065], [6.267, 0.319, 9.601], [8.866, 3.252, 2.842], [3.018, 1.208, 4.034], [5.551, 4.713, 0.029], [8.273, 5.979, 3.242], [3.797, 6.34, 8.164], [4.625, 0.143, 5.657], [2.574, 3.032, 9.9], [7.768, 0.065, 1.591], [4.636, 1.266, 8.01], [7.102, 3.116, 8.779], [8.752, 8.776, 3.054], [2.488, 1.322, 6.763], [0.637, 4.665, 3.531], [0.121, 2.43, 5.504], [5.102, 6.642, 3.19], [0.511, 5.231, 6.356], [8.979, 7.594, 7.562], [10.252, 7.18, 1.462], [6.123, 4.305, 2.758], [10.232, 10.286, 0.897], [5.459, 2.13, 4.032], [7.128, 9.734, 6.901], [5.462, 9.249, 1.06], [4.677, 0.846, 2.027], [3.801, 9.352, 3.388], [9.866, 9.83, 6.138], [0.953, 0.165, 8.867], [2.613, 5.498, 0.825], [0.053, 3.16, 8.243], [7.271, 7.445, 4.976], [8.389, 3.844, 6.117], [2.042, 9.314, 1.884], [6.574, 6.194, 7.924], [9.302, 5.458, 8.767], [8.364, 4.431, 0.426], [2.76, 3.597, 5.387], [4.492, 3.932, 7.23], [9.081, 9.318, 9.435], [6.248, 4.807, 5.229], [2.634, 6.348, 5.528], [1.01, 8.007, 7.609], [6.225, 9.726, 3.996], [0.385, 4.443, 0.517], [8.818, 0.81, 8.065], [4.382, 7.012, 0.297], [10.407, 7.339, 4.863], [4.931, 7.881, 5.977], [3.275, 9.318, 7.789], [6.369, 2.329, 6.298], [9.542, 2.08, 0.007], [1.582, 5.592, 8.63], [3.604, 3.581, 2.057], [2.052, 9.212, 5.192], [1.872, 7.81, 10.187], [2.106, 6.961, 3.148], [5.507, 8.489, 8.792], [7.519, 7.43, 10.399]]}}, "structure_relaxed_by_dft": {"cubic_cell_side_angstrom": 10.452, "positions_angstrom": {"Al": [[1.13, 5.975, 4.556], [2.024, 3.741, 0.925], [5.13, 7.25, 7.625], [8.77, 9.408, 7.589], [2.841, 6.356, 9.722], [4.677, 10.059, 8.882], [6.548, 5.87, 3.893], [3.075, 10.161, 6.306], [6.179, 0.505, 0.891], [9.755, 3.815, 9.688], [6.328, 8.901, 5.54], [7.731, 10.17, 3.336], [8.045, 6.71, 8.791], [6.861, 3.618, 0.043], [0.122, 6.389, 7.858], [0.59, 8.541, 5.991], [8.778, 7.41, 4.145], [2.004, 10.143, 3.499], [1.528, 7.592, 1.515], [9.828, 0.548, 9.563], [5.106, 2.692, 2.334], [1.923, 9.093, 8.974], [4.762, 0.365, 3.824], [5.802, 7.928, 10.445], [10.055, 3.648, 6.648], [9.855, 0.839, 5.091], [3.718, 9.823, 1.324]], "Hf": [[2.593, 1.431, 8.864], [8.985, 8.729, 0.931], [4.552, 5.368, 1.558], [1.524, 2.643, 3.978], [9.572, 4.963, 1.977], [2.685, 4.978, 7.031], [6.888, 1.225, 7.916], [3.69, 7.573, 4.277], [6.536, 4.299, 7.129], [7.423, 3.0, 4.367], [9.783, 1.483, 2.017], [4.244, 2.24, 5.967]], "N": [[3.306, 10.346, 10.066], [0.477, 0.669, 3.626], [8.268, 1.148, 4.257]], "O": [[1.138, 2.509, 1.967], [6.357, 2.295, 1.075], [6.266, 0.331, 9.595], [8.863, 3.25, 2.825], [3.023, 1.2, 4.035], [5.526, 4.701, 0.045], [8.249, 5.974, 3.245], [3.797, 6.314, 8.16], [4.634, 0.119, 5.637], [2.595, 3.026, 9.881], [7.774, 0.082, 1.6], [4.646, 1.241, 7.979], [7.099, 3.114, 8.773], [8.751, 8.769, 3.06], [2.497, 1.323, 6.739], [0.651, 4.656, 3.511], [0.133, 2.433, 5.49], [5.086, 6.652, 3.201], [0.509, 5.222, 6.339], [8.972, 7.582, 7.546], [10.227, 7.159, 1.471], [6.095, 4.309, 2.765], [10.223, 10.273, 0.875], [5.455, 2.123, 4.022], [7.102, 9.723, 6.895], [5.469, 9.244, 1.066], [4.674, 0.854, 2.015], [3.789, 9.343, 3.348], [9.855, 9.811, 6.122], [0.958, 0.162, 8.843], [2.601, 5.483, 0.826], [0.063, 3.159, 8.227], [7.249, 7.452, 4.978], [8.376, 3.834, 6.106], [2.017, 9.299, 1.877], [6.564, 6.189, 7.919], [9.295, 5.454, 8.759], [8.35, 4.439, 0.426], [2.769, 3.602, 5.356], [4.478, 3.913, 7.221], [9.052, 9.305, 9.412], [6.233, 4.809, 5.232], [2.633, 6.33, 5.53], [1.02, 7.994, 7.6], [6.212, 9.707, 3.966], [0.385, 4.417, 0.522], [8.814, 0.812, 8.035], [4.364, 7.01, 0.319], [10.401, 7.324, 4.852], [4.911, 7.867, 5.973], [3.281, 9.307, 7.781], [6.357, 2.336, 6.29], [9.513, 2.079, 10.445], [1.574, 5.581, 8.623], [3.581, 3.576, 2.075], [2.06, 9.194, 5.18], [1.859, 7.791, 10.176], [2.105, 6.951, 3.149], [5.499, 8.471, 8.797], [7.512, 7.414, 10.397]]}}, "run_times": ["melt and quench on the learned potential PET-MAD-S 1.6 (with VASP's single points, to correct its pressure), 6 runs (99 to 104 atoms): 2,856 to 2,964 s each on 4 vCPUs (Intel Xeon).", "r²SCAN+rVV10 relaxation in VASP, 6 runs (99 to 104 atoms): 197 to 481 s each on 16 vCPUs (AMD EPYC, Intel Xeon).", "r²SCAN response to a field in VASP, 4 runs (99 to 104 atoms): 783 to 1,427 s each on 16 vCPUs (AMD EPYC, Intel Xeon).", "r²SCAN+rVV10 force constants in VASP, 4 runs (99 to 104 atoms): 563 to 988 s each on 16 vCPUs (AMD EPYC).", "r²SCAN+rVV10 elastic constants in VASP, 6 runs (99 to 104 atoms): 597 to 1,381 s each on 16 vCPUs (AMD EPYC, Intel Xeon).", "HSE06 levels in VASP, 4 runs (99 to 104 atoms): 125 to 254 s each on 16 vCPUs (AMD EPYC, Intel Xeon).", "r²SCAN optical spectrum in VASP, 4 runs (99 to 104 atoms): 522 to 630 s each on 16 vCPUs (AMD EPYC, Intel Xeon)."]}